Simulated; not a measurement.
{"material": "amorphous Ta₅₈Hf₂₄Nb₁₈ oxide", "family": "optical oxide films and glasses", "design": {"base": "Ta", "second": "Hf", "second_percent": 24, "third": "Nb", "third_percent": 18, "fourth": null, "fourth_percent": 0}, "nominal_atomic_percent": {"Hf": 7.1, "Nb": 5.33, "O": 70.41, "Ta": 17.16}, "method": "One cell of this glass, which learned potentials quenched from the melt and DFT then relaxed. One cell's values scatter about the glass's. Springs kept the hot anions from pairing. So fast a quench leaves more disorder than a real glass has, and the composition may really crystallise or unmix. VASP then calculated the cells in r²SCAN+rVV10 at one k-point, without spin. A cell counts as relaxed if no force is over 0.15 eV/Å. A learned potential proposes how the ions follow a strain or a field, and directions in which it slides are pinned. That can leave one cell's modulus a fifth too high. The moduli are Voigt's averages, an upper bound. Neighbours are counted within 1.32 times the cation's usual distance to its three nearest anions, and their means are over the cations. The mean bond length averages each kind of bond's median. The formation energy is from the elements' crystals and molecules, whose runs had their own cutoff and k-meshes, with no correction. The electrons' responses are plain r²SCAN's. The spectrum is of independent electrons on a finer mesh, with the empty bands raised by HSE06's shift. Tauc's line is fitted where α is 30,000 to 200,000 per cm, and no gap is given where it ends well below the cells' lowest transitions. The index is at 633 nm, from ε∞ in a finite field, with that spectrum's dispersion.", "check_against_measurements": {"summary": "Against measurements on dense films and bulk glasses of oxides and oxynitrides, this method's mean error, and its root-mean-square error in a change, were: density 1% low and 5% (45 cases); Young's modulus 18% low and 21% (29 cases); index 1% high and 3% (34 cases); dielectric constant κ 3% low and 37% (76 cases); Tauc gap 13% low and 23% (31 cases, and 1 with no value). Over amorphous materials of all sorts, they were 1% high and 2% for 50 bond lengths, and 1% high and 13% for 53 coordination numbers. No formation energy or thermal conductivity was compared.", "properties": {"density": {"bar": "met", "least_change_taken_as_resolved": "12%"}, "Young's modulus": {"bar": "missed, with an error in a change of 21% (23% among films), against a bar of 11% and 64% for predicting no change", "least_change_taken_as_resolved": "26%"}, "refractive index": {"bar": "missed, with an error in a change of 4.1% among films, against a bar of 3.5% and 19% for predicting no change", "least_change_taken_as_resolved": "7%"}, "dielectric constant κ": {"bar": "missed, with an error in a change of 37% (45% among films), against a bar of 15% and 90% for predicting no change", "least_change_taken_as_resolved": "57%"}, "Tauc gap": {"bar": "missed, with an error in a change of 23%, against a bar of 9% and 39% for predicting no change", "least_change_taken_as_resolved": "26%"}, "mean bond length": {"bar": "missed, with an error in a change of 2.7% among films, against a bar of 2% and 22% for predicting no change", "least_change_taken_as_resolved": "4%"}, "mean coordination number": {"bar": "missed, with an error in a change of 13% (15% among films), against a bar of 10% and 69% for predicting no change", "least_change_taken_as_resolved": "17%"}}}, "atoms_in_the_cell": {"Hf": 7, "Nb": 5, "O": 69, "Ta": 17}, "density_g_per_cm3": 7.009, "youngs_modulus_gpa": 82.599, "mean_coordination": 5.552, "mean_bond_length_angstrom": 1.976, "formation_energy_ev_per_atom": -3.143, "bulk_modulus_gpa": 59.322, "shear_modulus_gpa": 32.572, "failures": [], "structure_from_the_learned_potential": {"cubic_cell_side_angstrom": 11.22, "positions_angstrom": {"Hf": [[1.614, 11.05, 3.313], [4.5, 7.08, 1.021], [0.47, 6.293, 5.697], [10.564, 5.077, 9.012], [5.913, 6.282, 5.915], [8.725, 4.892, 4.322], [3.068, 4.273, 4.836]], "Nb": [[10.028, 6.132, 0.894], [9.997, 10.312, 1.905], [1.896, 0.614, 7.262], [4.899, 7.889, 8.64], [8.689, 7.909, 9.18]], "O": [[9.52, 4.641, 10.918], [0.36, 3.355, 9.75], [0.795, 6.549, 3.757], [0.386, 10.601, 7.681], [10.547, 0.952, 9.75], [7.353, 5.03, 6.577], [9.216, 3.354, 5.877], [0.282, 6.193, 10.389], [10.797, 8.268, 9.19], [8.124, 1.657, 10.864], [4.832, 7.962, 10.417], [4.223, 2.631, 4.496], [3.218, 3.802, 6.881], [9.205, 6.383, 8.286], [8.808, 7.315, 10.924], [0.198, 4.99, 1.56], [2.634, 7.312, 8.804], [6.078, 10.989, 0.827], [4.171, 9.515, 8.129], [9.87, 10.03, 0.081], [3.359, 0.24, 2.461], [7.324, 6.711, 4.463], [0.02, 7.642, 1.241], [0.469, 11.06, 1.681], [4.925, 5.294, 0.001], [9.082, 8.689, 2.397], [0.656, 1.764, 3.671], [8.935, 5.962, 2.449], [8.96, 9.819, 8.841], [6.588, 9.366, 3.268], [10.211, 3.619, 3.546], [10.436, 2.45, 0.992], [4.156, 2.536, 10.459], [1.244, 9.701, 10.226], [1.021, 2.041, 6.604], [9.241, 3.52, 8.696], [8.203, 1.464, 7.68], [1.97, 9.055, 3.084], [4.786, 5.285, 4.792], [6.829, 7.896, 8.582], [10.134, 0.805, 5.704], [4.428, 8.994, 1.739], [2.169, 3.925, 3.063], [2.702, 4.495, 9.484], [9.792, 6.009, 5.462], [7.042, 3.767, 3.868], [9.122, 9.725, 6.12], [6.009, 1.18, 2.881], [6.268, 2.624, 6.401], [6.55, 10.637, 6.785], [0.843, 4.152, 5.35], [2.445, 7.474, 0.406], [1.785, 2.624, 0.75], [4.591, 10.367, 4.515], [2.57, 6.103, 5.95], [5.245, 8.177, 6.246], [3.684, 0.381, 6.76], [4.723, 6.073, 7.794], [7.494, 0.969, 4.815], [10.826, 10.089, 3.835], [3.324, 6.51, 2.538], [0.8, 5.517, 7.702], [8.692, 0.448, 2.127], [6.55, 3.729, 9.058], [0.372, 8.268, 6.082], [6.431, 7.082, 1.628], [2.152, 1.271, 9.05], [6.414, 2.979, 0.956], [1.52, 10.886, 5.409]], "Ta": [[8.284, 0.25, 6.29], [5.562, 3.683, 10.685], [10.975, 9.955, 5.721], [9.781, 2.522, 10.506], [10.887, 2.648, 5.198], [7.663, 3.383, 7.497], [2.178, 2.807, 10.163], [4.882, 10.084, 6.342], [1.655, 7.409, 2.378], [2.831, 5.375, 7.739], [7.147, 1.167, 1.261], [10.715, 10.277, 9.544], [6.061, 2.371, 4.518], [0.651, 3.275, 2.228], [7.498, 7.822, 2.914], [1.353, 7.79, 10.097], [4.978, 10.507, 2.574]]}}, "structure_relaxed_by_dft": {"cubic_cell_side_angstrom": 11.177, "positions_angstrom": {"Hf": [[1.628, 11.024, 3.272], [4.486, 7.015, 1.035], [0.482, 6.263, 5.669], [10.508, 5.093, 8.975], [5.879, 6.27, 5.925], [8.655, 4.889, 4.367], [3.071, 4.237, 4.812]], "Nb": [[9.971, 6.151, 0.893], [9.983, 10.257, 1.864], [1.909, 0.629, 7.222], [4.818, 7.888, 8.621], [8.618, 7.916, 9.136]], "O": [[9.461, 4.656, 10.896], [0.352, 3.374, 9.717], [0.734, 6.551, 3.725], [0.394, 10.559, 7.634], [10.523, 0.968, 9.708], [7.337, 4.998, 6.501], [9.169, 3.322, 5.881], [0.262, 6.162, 10.378], [10.748, 8.235, 9.157], [8.088, 1.632, 10.78], [4.778, 7.947, 10.396], [4.192, 2.578, 4.462], [3.209, 3.761, 6.861], [9.116, 6.381, 8.264], [8.753, 7.315, 10.885], [0.202, 5.027, 1.57], [2.624, 7.286, 8.779], [6.076, 10.909, 0.804], [4.079, 9.514, 8.1], [9.804, 9.994, 0.042], [3.367, 0.249, 2.422], [7.297, 6.692, 4.476], [0.038, 7.694, 1.17], [0.493, 11.015, 1.631], [4.894, 5.264, 11.169], [9.077, 8.628, 2.369], [0.65, 1.759, 3.649], [8.904, 5.945, 2.469], [8.942, 9.821, 8.724], [6.583, 9.321, 3.235], [10.165, 3.625, 3.555], [10.384, 2.483, 0.988], [4.132, 2.491, 10.419], [1.242, 9.671, 10.203], [1.008, 2.055, 6.586], [9.207, 3.532, 8.669], [8.181, 1.447, 7.678], [1.986, 9.031, 3.067], [4.803, 5.236, 4.785], [6.765, 7.906, 8.568], [10.098, 0.786, 5.697], [4.409, 8.923, 1.753], [2.171, 3.926, 3.035], [2.698, 4.475, 9.46], [9.756, 5.974, 5.51], [7.025, 3.712, 3.851], [9.102, 9.63, 6.063], [6.014, 1.152, 2.858], [6.215, 2.602, 6.39], [6.522, 10.573, 6.822], [0.856, 4.138, 5.315], [2.451, 7.397, 0.409], [1.764, 2.606, 0.767], [4.615, 10.356, 4.491], [2.578, 6.07, 5.912], [5.178, 8.157, 6.245], [3.7, 0.458, 6.724], [4.707, 6.054, 7.783], [7.458, 0.915, 4.836], [10.801, 10.048, 3.794], [3.305, 6.467, 2.561], [0.798, 5.514, 7.68], [8.692, 0.447, 2.122], [6.536, 3.706, 9.015], [0.438, 8.239, 6.051], [6.413, 7.023, 1.631], [2.111, 1.246, 9.024], [6.405, 2.96, 0.947], [1.544, 10.864, 5.38]], "Ta": [[8.258, 0.19, 6.31], [5.539, 3.653, 10.634], [10.958, 9.912, 5.681], [9.735, 2.538, 10.443], [10.843, 2.625, 5.185], [7.633, 3.349, 7.453], [2.166, 2.78, 10.143], [4.846, 10.071, 6.328], [1.644, 7.384, 2.36], [2.823, 5.343, 7.715], [7.147, 1.145, 1.233], [10.692, 10.258, 9.48], [6.035, 2.32, 4.501], [0.621, 3.296, 2.232], [7.496, 7.765, 2.904], [1.332, 7.759, 10.084], [4.985, 10.459, 2.538]]}}, "run_times": ["melt and quench on the learned potential PET-MAD-S 1.6 (with VASP's single points, to correct its pressure), 6 runs (98 atoms): 7,192 to 8,158 s each on 4 vCPUs (AMD EPYC).", "r²SCAN+rVV10 relaxation in VASP, 6 runs (98 atoms): 455 to 1,775 s each on 16 vCPUs (AMD EPYC, Intel Xeon).", "r²SCAN response to a field in VASP, 4 runs (98 atoms): 1,012 to 2,975 s each on 16 vCPUs (AMD EPYC, Intel Xeon).", "r²SCAN+rVV10 force constants in VASP, 4 runs (98 atoms): 983 to 1,577 s each on 16 vCPUs (AMD EPYC).", "r²SCAN+rVV10 elastic constants in VASP, 6 runs (98 atoms): 783 to 1,620 s each on 16 vCPUs (AMD EPYC, Intel Xeon).", "HSE06 levels in VASP, 4 runs (98 atoms): 162 to 428 s each on 16 vCPUs (AMD EPYC, Intel Xeon).", "r²SCAN optical spectrum in VASP, 4 runs (98 atoms): 898 to 1,053 s each on 16 vCPUs (AMD EPYC)."]}